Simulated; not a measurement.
{"formula": "HfFeIrIn", "space_group": "F-43m", "property": "Mössbauer parameters", "of": {"nucleus": "193Ir"}, "method": {"name": "r²SCAN", "program": "dft", "known_error": "These runs use the DFT code's usual PAW data, as the ground state did."}, "notes": ["The hyperfine field rests on the calculated magnetic order, leaves out its orbital and dipolar parts, which can be as large, and isn't given as a value. It has hardly been tested at this nucleus, and may be several times off.", "Spin–orbit coupling is left out, which can move the gradients at and beside Hf, Ir and In. In our tests it moved some heavy elements' by next to nothing, and Bi's in Bi₂Se₃ by over half.", "The gradients are those of the magnetic state, whose order, uneven filling of the orbitals or slight distortion can give a site a gradient or an asymmetry that the structure's symmetry forbids.", "The remaining notes are on the crystal's structure and ground state.", "r²SCAN puts the magnetic metals Cr, Fe and Co too low in energy beside many of their compounds, so one that has been made can seem unstable, most of all where that element is among its competing phases.", "r²SCAN can give a metal moments that are too large, or that the real one lacks, and can choose the wrong order."], "values": {"sites": {"Ir": {"isomer_shift_mm_per_s": 0.48, "quadrupole_splitting_mm_per_s": 0.01, "Vzz_1e21_V_per_m2": 0.053, "asymmetry": 0, "Vzz_axis": "along ⟨100⟩", "contact_hyperfine_field_T": null}}}, "structure": {"cell": {"a": 6.421}, "sites": [["Hf", "4a", 0, 0, 0], ["Fe", "4c", 0.25, 0.25, 0.25], ["Ir", "4d", 0.75, 0.75, 0.75], ["In", "4b", 0.5, 0.5, 0.5]], "relaxed_in": "r²SCAN", "starting_structure": "a calculated one from the Open Quantum Materials Database"}, "ground_state": {"method": "r²SCAN", "program": "dft", "energy_above_hull_meV_per_atom": 135, "magnetic_order": "antiferromagnetic"}, "notes_on_the_results": {"notes": ["The parameters are for atoms at rest. Velocities are for the γ ray of 73 keV. The splitting has the sign of eQVzz, for the ground level's tabulated quadrupole moment Q of +751 mb (Stone, IAEA, INDC(NDS)-0833, 2021).", "At Ir the calculation gives a contact hyperfine field of zero.", "By Löwdin's projections in the DFT code, Ir's d orbitals hold 8.09 electrons, and dxy + dx²−y² − (dxz + dyz)/2 − dz² is +0.01, with z along the axis of Vzz. These counts move charge from anions to cations, so they compare only between sites with like neighbours, and to about 0.03 electron. A positive imbalance makes Vzz more positive, but uneven p orbitals, which aren't counted, often outweigh it.", "The isomer shift is against Ir metal, from the density at the nucleus by a straight line that is fitted to the measured shifts of 7 sites. So few sites make the known error itself unsure, and five of them are complex ions, which we calculated in salts of our own choice.", "The structure's symmetry would allow no gradient at Ir, but the magnetic order, or a distortion too slight to be shown, breaks that symmetry."]}, "run_times": {"this_property": ["r²SCAN single point with electric field gradients (16 atoms, 800 k-points, spin-polarised): 3.1 min on 16 vCPUs (Intel Xeon).", "r²SCAN single point with electric field gradients on a coarser k-mesh as a check (16 atoms, 392 k-points, spin-polarised): 4.5 min on 4 vCPUs (Intel Xeon).", "r²SCAN single point (16 atoms, 864 k-points, spin-polarised): 1.9 min on 16 vCPUs (AMD EPYC).", "Together these used 98 vCPU-minutes."]}}